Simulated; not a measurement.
{"material": "amorphous Al₇₀Hf₂₂Si₈ oxynitride with 34% N", "nominal_atomic_percent": {"Al": 29.04, "Hf": 9.13, "N": 19.89, "O": 38.62, "Si": 3.32}, "how_its_cells_were_made": "The learned potential PET-MAD-S 1.6 cooled 6 melts of about 100 atoms (starting temperature 3900 to 4400 K) at 85 to 98 K/ps, with its pressure corrected to DFT's, to 45% of their starting temperature, and then to 300 K in a few ps. VASP, in r²SCAN+rVV10 without spin, then relaxed each glass's atoms and volume at 0 K. Springs kept the hot anions from pairing. So fast a quench leaves more disorder than a real glass has, and the composition may really crystallise or unmix.", "cell": "Number 3 of 6. One cell's values scatter about the glass's.", "atoms_in_the_cell": {"Al": 30, "Hf": 9, "N": 20, "O": 39, "Si": 3}, "structure": {"method": "A learned potential's quench, last relaxed in r²SCAN+rVV10 by our DFT code.", "cubic_cell_side_angstrom": 10.481, "positions_angstrom": {"Al": [[2.35, 8.89, 2.16], [9.58, 9.93, 6.82], [10.25, 9.11, 0.56], [7.97, 10.45, 9.52], [7.88, 7.23, 4.1], [2.74, 8.89, 9.92], [6.21, 3.51, 5.25], [0.11, 3.48, 0.59], [1.96, 6.06, 0.47], [0.66, 7.4, 7.81], [5.72, 8.37, 0.46], [10.19, 4.91, 9.01], [4.84, 8.99, 8.01], [8.56, 5.55, 7.08], [6.55, 5.56, 1.64], [8.55, 1.1, 1.52], [2.99, 1.32, 1.47], [8.59, 4.71, 4.12], [6.09, 1.73, 7.81], [0.74, 4.74, 6.12], [5.9, 0.17, 2.63], [9.44, 6.22, 1.36], [3.98, 1.17, 4.26], [5.86, 5.4, 9.37], [6.55, 9.75, 5.83], [8.49, 1.53, 4.57], [4.92, 8.08, 3.49], [1.2, 5.1, 3.21], [3.6, 0.95, 7.59], [3.12, 6.46, 7.83]], "Hf": [[7.87, 7.62, 8.95], [6.03, 6.71, 6.36], [3.14, 3.6, 9.3], [5.71, 2.64, 1.13], [0.71, 1.01, 9.35], [0.43, 1.82, 2.91], [1.23, 1.68, 6.0], [2.24, 9.21, 5.5], [8.81, 2.34, 7.67]], "N": [[6.55, 8.42, 7.41], [9.81, 4.18, 7.24], [3.16, 8.62, 3.78], [9.61, 6.6, 8.28], [8.1, 5.93, 2.64], [7.44, 1.56, 8.96], [8.15, 0.29, 5.93], [6.83, 1.03, 1.37], [7.03, 5.83, 8.07], [4.15, 5.25, 8.7], [1.37, 4.62, 9.84], [0.72, 10.28, 4.68], [3.02, 0.6, 5.84], [9.14, 0.46, 3.11], [2.99, 5.03, 3.77], [7.86, 5.9, 5.43], [2.17, 3.59, 5.96], [10.38, 1.0, 7.41], [6.31, 8.07, 4.69], [7.65, 3.13, 4.19]], "O": [[9.26, 7.71, 0.42], [5.6, 0.2, 4.41], [9.34, 0.14, 0.22], [0.99, 9.52, 9.87], [0.69, 6.19, 1.88], [4.0, 7.71, 6.88], [5.35, 0.18, 7.19], [10.45, 5.09, 4.5], [1.61, 6.17, 6.81], [9.28, 8.27, 4.01], [8.91, 9.38, 8.4], [3.02, 10.1, 1.01], [1.33, 1.73, 0.75], [5.07, 6.54, 2.53], [7.03, 9.17, 10.16], [2.16, 1.94, 8.31], [9.43, 2.56, 1.61], [10.23, 2.34, 4.74], [5.41, 4.2, 2.5], [9.42, 4.9, 0.18], [3.22, 9.92, 8.41], [3.88, 2.44, 0.33], [5.55, 9.01, 2.08], [4.54, 2.78, 4.82], [2.39, 1.49, 3.24], [6.86, 2.91, 6.77], [2.07, 7.39, 8.93], [4.52, 8.39, 9.7], [3.35, 5.13, 1.08], [10.0, 2.65, 9.46], [4.57, 1.36, 2.47], [0.53, 9.26, 2.2], [0.53, 8.75, 6.74], [4.53, 2.36, 8.18], [6.38, 4.3, 0.2], [6.41, 6.72, 0.18], [4.95, 4.94, 5.65], [0.93, 3.68, 2.27], [2.47, 7.71, 0.87]], "Si": [[4.08, 5.21, 2.51], [10.07, 9.61, 3.62], [3.54, 4.12, 5.13]]}}, "density": {"method": "The volume that VASP's r²SCAN+rVV10 gave after the learned potential's quench.", "known_error": "It was 4% from the measured density (root mean square) in 45 oxide glasses and dense films.", "g_per_cm3": 4.91}, "thermal_conductivity": {"method": "Calculated by the harmonic theory of Allen and Feldman, in r²SCAN+rVV10 without spin, by our plane-wave PAW DFT code. That relaxed the cell's atoms again at its volume, to 0.003 eV/Å, and found its force constants by perturbation theory, at 500 eV and Γ. They were interpolated to 4×4×4 wavevectors, with the long-ranged forces of the Born charges. A mode's diffusivity sums its couplings to the others by the heat flux, and we gave that sum's delta function a Gaussian's standard deviation of 1.5 meV, which is four spacings of the lower half of the modes. The modes have Bose–Einstein statistics, and the structure is frozen at every temperature. Anharmonicity, the long free paths of sound waves, any electrons' heat and a film's interfaces are left out.", "known_error": "It usually reads low, and it failed its check on films. For about 55 bulk oxide glasses at room temperature, it gave a median 0.8 of the measured value, and 0.65 to 1.1 for eight in ten. About a quarter of those were measured as diffusivities, which we multiplied by our own heat capacities. For 19 oxide and nitride films the median was 0.8 too, but that range was 0.5 to 1.6, and it predicted the changes between one laboratory's films no better than assuming none. In–Zn and In–Ga–Zn oxides read 0.45 to 0.75, and no oxide of Hf or Zr could be checked. Other temperatures are nearly unchecked, and the cold values can be much lower still, as Si₃N₄'s was at 100 K.", "at_300_k_w_per_m_k": 1.03, "along_x_y_and_z_at_300_k_w_per_m_k": [1.12, 0.952, 1.03], "by_temperature_w_per_m_k": {"100 K": 0.39, "150 K": 0.615, "200 K": 0.796, "250 K": 0.932, "300 K": 1.03, "400 K": 1.17, "500 K": 1.24, "600 K": 1.29}}, "dielectric_response": {"method": "Perturbation theory in r²SCAN+rVV10 by our DFT code, on a shifted 2×2×2 mesh, with the ions' part from the harmonic modes at Γ. One soft mode can dominate that part in a cell.", "known_error": "These weren't themselves checked against measurements. In 356 oxide cells both constants were a median 2% above those of a method in VASP, whose static constant erred by about 25% against measured oxides. That one was 1.6 to 1.8 times too high for five of nine films with much La or Zr, and only 0.4 to 0.6 of the four highest measured constants, those of Nb₂O₅, SrTa₂O₆, LaLuO₃ and a bismuth borate.", "electronic_dielectric_constant": 3.82, "static_dielectric_constant": 12.4, "mean_born_charges_e": {"Al": 2.78, "Hf": 4.38, "N": -2.49, "O": -2.12, "Si": 3.28}}, "run_times": ["r²SCAN+rVV10 relaxation, perturbation theory with a field and Allen–Feldman sums in our DFT code (101 atoms): 511 s on 16 vCPUs (AMD EPYC)."]}